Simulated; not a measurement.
{"formula": "Zn7P10", "space_group": "Fdd2", "property": "refractive index and optical absorption", "method": {"name": "r²SCAN by independent particles, moved to HSE06's gap, without excitons, local fields, phonons or spin–orbit coupling", "program": "dft", "known_error": "In our tests on 54 crystals with direct gaps over 1.2 eV, it missed the refractive index measured below the gap by 3% on average, while Abbe numbers were about a quarter too high, and absorption near the edge was often only half the measured."}, "notes": ["The onsets share the error of HSE06's gap. In our tests on 150 semiconductors to which it gave 1 to 4 eV, HSE06 missed the measured gap by 0.3 eV on average, and was up to about 1 eV too narrow in ionic ones.", "The remaining notes are on the crystal's structure and ground state.", "The gap in r²SCAN is typically 20 to 30% too narrow, by our tests."], "values": {"refractive_index_at_long_wavelengths": 3.36, "electronic_permittivity": 11.3, "refractive_index_at_589_nm": 3.88, "refractive_index_at_589_nm_by_polarisation": {"along a": 3.79, "along b": 3.98, "along c": 3.85}, "birefringence_at_long_wavelengths": 0.126, "birefringence_at_589_nm": 0.189, "abbe_number": null, "onset_of_direct_absorption_at_1_per_μm_eV": 2.43, "onset_above_band_gap_eV": 0.32, "onset_of_direct_absorption_at_10_per_μm_eV": 2.71, "direct_absorption_at_589_nm_per_μm": 0, "efficiency_of_an_ideal_solar_cell_0.5_μm_thick_by_direct_absorption_percent": 12.8}, "structure": {"cell": {"a": 21.507, "b": 26.074, "c": 4.36}, "sites": [["Zn", "8a", 0, 0, 0], ["Zn", "16b", 0.0002, 0.2019, 0.4709], ["Zn", "16b", 0.1117, 0.2896, 0.6666], ["Zn", "16b", 0.1204, 0.4226, 0.2698], ["P", "16b", 0.036, 0.1376, 0.821], ["P", "16b", 0.0416, 0.0611, 0.6375], ["P", "16b", 0.0439, 0.4402, 0.8615], ["P", "16b", 0.0497, 0.3696, 0.5967], ["P", "16b", 0.0798, 0.2482, 0.2149]], "relaxed_in": "r²SCAN", "starting_structure": "a calculated one from the Materials Cloud three-dimensional crystals database, as copied in the data set Massive Atomic Diversity"}, "ground_state": {"method": "r²SCAN", "program": "dft", "energy_above_hull_meV_per_atom": 71, "magnetic_order": "none"}, "notes_on_the_results": {"notes": ["Every transition is moved up by 0.44 eV, which makes the least direct gap 2.30 eV, as in HSE06. The band gap in HSE06 is 2.11 eV, and without phonons nothing is absorbed between the two.", "The transition across r²SCAN's least direct gap, at Γ, is allowed: its Kane energy 2|p|²/m is 1.24 eV, as a mean over polarisations (0.00 along a, 0.00 along b and 3.7 along c).", "Some polarisation reaches 1 per μm at 2.32 eV, and at 2.49 eV all of them do, a spread of 0.16 eV. By axis, it is first reached at 2.49 eV along a, 2.45 eV along b and 2.32 eV along c.", "Up to 9 eV, the mean ε₂, smoothed, has a peak of 22 at 4.2 eV.", "The mean index rises by 0.6750 from 656 to 486 nm, for an Abbe number of 4.3, which doesn't count, since the crystal absorbs at or near those wavelengths.", "Sunlight (AM1.5G) offers 12.2 mA/cm² above the band gap of 2.11 eV, of which a film 500 nm thick on a mirror, with no reflection at its front, absorbs 7.7 by direct transitions. With only the radiative loss of a perfect absorber with that gap, a film's efficiency would be 12.8%."]}, "run_times": {"this_property": ["HSE06 single point with band energies (34 atoms, 24 k-points, bands at 4 k-points): 89 s on 32 vCPUs (AMD EPYC).", "r²SCAN single point with independent-particle optics, 2 runs (34 atoms, 40 k-points): 32 s (1 k-point for the optics, 52 empty bands) and 9.1 min (121 empty bands) on 16 vCPUs (AMD EPYC).", "Together these used 3.4 vCPU-hours."]}}